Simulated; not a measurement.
{"formula": "Sc3Ru2PtGa3", "space_group": "P-62m", "property": "Mössbauer parameters", "of": {"nucleus": "99Ru"}, "method": {"name": "r²SCAN", "program": "dft", "known_error": "In our tests its isomer shifts missed 11 measured ones by 0.06 mm/s on average, of a range of 1.9."}, "notes": ["The parameters are for atoms at rest. Velocities are for the γ ray of 89.4 keV. The coupling is eQVzz, for the excited level's tabulated quadrupole moment Q of +231 mb (Stone, IAEA, INDC(NDS)-0833, 2021).", "The isomer shift is against Ru metal, from the density at the nucleus by a straight line that is fitted to the measured shifts of 11 sites. Four of those are complex ions, which we calculated in salts of our own choice. We haven't compared this nucleus's calculated couplings with measured ones.", "Spin–orbit coupling is left out, which can move the gradients at and beside Pt. In our tests it moved some heavy elements' by next to nothing, and Bi's in Bi₂Se₃ by over half."], "values": {"sites": {"Ru": {"isomer_shift_mm_per_s": -0.06, "quadrupole_coupling_mm_per_s": 0.44, "Vzz_1e21_V_per_m2": 5.74, "asymmetry": 0, "Vzz_axis": "along c"}}}, "structure": {"cell": {"a": 7.093, "c": 3.486}, "sites": [["Sc", "3f", 0.3981, 0, 0], ["Ru", "2d", "1/3", "2/3", 0.5], ["Pt", "1a", 0, 0, 0], ["Ga", "3g", 0.727, 0, 0.5]], "relaxed_in": "r²SCAN", "starting_structure": "a calculated one from the Open Quantum Materials Database"}, "ground_state": {"method": "r²SCAN", "program": "dft", "energy_above_hull_meV_per_atom": 76, "magnetic_order": "none"}, "notes_on_the_results": {"notes": ["By Löwdin's projections, Ru's d orbitals hold 7.61 electrons, and dxy + dx²−y² − (dxz + dyz)/2 − dz² is −0.04, with z along the axis of Vzz. These counts move charge from anions to cations, so they compare only between sites with like neighbours, and to about 0.03 electron. A positive imbalance makes Vzz more positive, but uneven p orbitals, which aren't counted, often outweigh it."]}, "run_times": {"this_property": ["r²SCAN single point with electric field gradients (9 atoms, 3,312 k-points): 22 s on 16 vCPUs (AMD EPYC).", "r²SCAN single point with electric field gradients (9 atoms, 1,458 k-points): 44 s on 4 vCPUs (AMD EPYC).", "r²SCAN single point (9 atoms, 686 k-points): 31 s on 4 vCPUs (AMD EPYC).", "Together these used 11 vCPU-minutes."]}}